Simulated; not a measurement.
{"material": "amorphous Al₇₃Si₂₀Ti₇ oxide", "family": "silicate, aluminate and oxynitride glasses", "design": {"Al": 73, "Mg": 0, "Sr": 0, "La": 0, "Y": 0, "Sc": 0, "Ta": 0, "Ti": 7, "nitrogen": 0}, "nominal_atomic_percent": {"Al": 27.7, "Si": 7.59, "Ti": 2.66, "O": 62.05}, "method": "A learned potential (a NEP fitted to r²SCAN) cooled 16 melts of about 400 atoms from 3372 K at 7 K/ps in LAMMPS. Anions were kept from pairing in the melts, and any percentage of N in the name is of the anions. The densities and neighbours are the potential's, at 300 K, over the 16 that stayed amorphous. The mean coordination counts the anions around a cation, which lie within 2.4 Å of Al, 2.1 Å of Si and 2.55 Å of Ti. The neighbours are counted in the same way. The rest are means over small cells, which the potential quenched faster. r²SCAN in the DFT code relaxed the atoms without spin, in a cell whose volume the potential had set, and HSE06 was run on the result. A gap lies between a cell's highest filled and lowest empty levels at Γ, so tail and defect states count. The formation energy is from the elements' crystals and O₂ and N₂ molecules, with no correction. The quench is many orders of magnitude faster than any real melt's, and the glass has no hydrogen or pores, so a deposited film may be denser or lighter. This composition may crystallise or unmix when it is really melted.", "check_against_measurements": {"summary": "This method's density was compared with 56 measurements on bulk silicate, aluminate and oxynitride glasses, of which 23 were new after the potential's last refit. It was 4% low on average and 11% low at worst, in the only glass with Ta, and a change between two glasses was off by 3.7% (root mean square). Only one glass had Ti, and every one with nitrogen also had Mg, Sr, Sc, Y or La. The number density is the same quantity over the known mean mass, so it has the same errors. No deposited film was compared, and nor was any gap, formation energy or coordination number.", "properties": {"density": {"bar": "met", "least_change_taken_as_resolved": "8%"}, "number density": {"bar": "met", "least_change_taken_as_resolved": "8%"}}}, "density_g_per_cm3": {"mean": 2.845, "standard_error": 0.007}, "atoms_per_nm3": {"mean": 82.345, "standard_error": 0.208}, "mean_coordination": {"mean": 4.441, "standard_error": 0.009}, "formation_energy_ev_per_atom": {"mean": -3.077, "standard_error": 0.004}, "r2scan_gap_ev": {"mean": 3.181, "standard_error": 0.144}, "hse06_gap_ev": {"mean": 4.546, "standard_error": 0.161}, "each_glass_density_g_per_cm3": [2.857, 2.88, 2.831, 2.781, 2.851, 2.888, 2.813, 2.845, 2.825, 2.811, 2.827, 2.882, 2.85, 2.85, 2.87, 2.858], "neighbours": {"Al": {"O": {"number": 4.491, "distance_angstrom": 1.829}}, "Si": {"O": {"number": 4.016, "distance_angstrom": 1.633}}, "Ti": {"O": {"number": 5.129, "distance_angstrom": 1.954}}}, "small_cells": {"asked": 6, "relaxed": 6, "with_hse06": 6, "whose_relaxation_ended_early": 0, "with_crystalline_order": 0}, "run_times": ["a learned potential's quench at 7 K/ps in LAMMPS, 4 melts to a run, 4 runs (398 to 403 atoms): 3,760 to 4,014 s each on 4 vCPUs (AMD EPYC, Intel Xeon).", "a learned potential's quench of 6 small cells in LAMMPS (79 atoms): 216 s on 4 vCPUs (Intel Xeon).", "r²SCAN relaxation, 6 runs (79 atoms): 18 to 37 s each on 16 vCPUs (AMD EPYC).", "r²SCAN single point, 6 runs (79 atoms): 6 to 11 s each on 16 vCPUs (AMD EPYC, Intel Xeon).", "HSE06 single point, 6 runs (79 atoms): 13 to 31 s each on 16 vCPUs (AMD EPYC, Intel Xeon)."]}